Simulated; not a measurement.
{"formula": "Zr7As2P2", "space_group": "Imm2", "property": "electric field gradients and quadrupole couplings", "method": {"name": "r²SCAN", "program": "dft", "known_error": "In our tests on 74 crystals, 83 quadrupole couplings of various elements lay typically 10% from the measured ones, and within 25% four times in five, though small ones can be far off."}, "notes": ["The gradients are for atoms at rest. Vzz is the tensor's principal value of largest size. A coupling is the size of eQVzz/h, for the isotope's tabulated quadrupole moment Q (Stone, IAEA, INDC(NDS)-0833, 2021). A site's number counts its element's sites in the structure's order."], "caution": "Some of these results are doubtful; see the notes after them.", "structure": {"cell": {"a": 3.66, "b": 14.045, "c": 8.356}, "sites": [["Zr", "2a", 0, 0, 0], ["Zr", "4d", 0, 0.117, 0.4068], ["Zr", "4d", 0, 0.3218, 0.6165], ["Zr", "4d", 0, 0.3524, 0.2349], ["As", "2a", 0, 0, 0.6699], ["As", "2b", 0, 0.5, 0.7536], ["P", "4d", 0, 0.2454, 0.9198]], "relaxed_in": "r²SCAN", "starting_structure": "a calculated one from the Alexandria database"}, "values": {"sites": {"Zr1": {"Vzz_1e21_V_per_m2": 5.56, "asymmetry": 0.83, "isotope": "91Zr", "quadrupole_coupling_size_MHz": 23.7, "highest_NQR_line_MHz": 6.43}, "Zr2": {"Vzz_1e21_V_per_m2": 5.29, "asymmetry": 0.76, "isotope": "91Zr", "quadrupole_coupling_size_MHz": 22.5, "highest_NQR_line_MHz": 6.19}, "Zr3": {"Vzz_1e21_V_per_m2": -1.97, "asymmetry": 0.29, "isotope": "91Zr", "quadrupole_coupling_size_MHz": 8.37, "highest_NQR_line_MHz": 2.47}, "Zr4": {"Vzz_1e21_V_per_m2": -0.35, "asymmetry": 0.57, "isotope": "91Zr", "quadrupole_coupling_size_MHz": 1.48, "highest_NQR_line_MHz": 0.42}, "As1": {"Vzz_1e21_V_per_m2": -3.04, "asymmetry": 0.4, "Vzz_axis": "along c (towards a neighbouring Zr)", "isotope": "75As", "quadrupole_coupling_size_MHz": 22.9, "highest_NQR_line_MHz": 11.7}, "As2": {"Vzz_1e21_V_per_m2": 1.07, "asymmetry": 0.36, "Vzz_axis": "along b", "isotope": "75As", "quadrupole_coupling_size_MHz": 8.02, "highest_NQR_line_MHz": 4.1}, "P": {"Vzz_1e21_V_per_m2": 2.59, "asymmetry": 0.86}}}, "ground_state": {"method": "r²SCAN", "program": "dft", "energy_above_hull_meV_per_atom": 19, "magnetic_order": "none"}, "notes_on_the_results": {"notes": ["By Löwdin's projections, As1's p orbital along the axis of Vzz holds 1.33 electrons, and the two across it 1.30 each on average; As2's p orbital along the axis of Vzz holds 1.27 electrons, and the two across it 1.30 each on average. These counts move charge from anions to cations, so they compare only between sites with like neighbours, and to about 0.03 electron. In our tests an imbalance of under 0.2 electron followed the gradient poorly.", "At Zr1, Zr2, Zr3, Zr4 and P, a coarser mesh of k-points may change the gradient by up to a quarter, or by 0.04 × 10²¹ V/m² where it is small.", "Where the asymmetry is near 1, Vzz's sign and axis say little."]}, "run_times": {"this_property": ["r²SCAN single point with electric field gradients, 2 runs (11 atoms): 17 s (480 k-points) and 29 s (960 k-points) on 16 vCPUs (AMD EPYC).", "r²SCAN single point (11 atoms, 480 k-points): 20 s on 16 vCPUs (AMD EPYC).", "Together these used 18 vCPU-minutes."]}}